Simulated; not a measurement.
{"formula": "Fe2CoInN", "space_group": "P4/mmm", "property": "orbital make-up of the electronic states", "method": {"name": "r²SCAN, with Löwdin's projections of the states", "program": "our DFT code", "known_error": "In our tests on 61 crystals, our DFT code and VASP agreed within 0.05 eV on a centre and 1 point on a share nine times in ten, but another choice of orbitals often changes a share by 10 to 60% of itself, and typically moves a centre by 0.1 eV, or by 0.3 for an early metal's d and 0.7 for a metal's p."}, "notes": ["Our DFT code projects the states on free atoms' orbitals, made orthogonal by Löwdin's method, and our own script averages over energy, so counts and shares are approximate.", "A shell's centre is the mean energy of the middle 80% of its filled states, over all its element's atoms, and its marks are the means around their 10% and 90% points. Its count includes its share of the bonds, so a formally empty shell has one too.", "What a shell has below the lowest energy that is counted, as in the 2s bands of N, O and F, is left out, so its count can be short.", "Energies are from the Fermi level, and states are counted down to −12 eV, or −17 for In 5s. A shell may have gaps between its marks, so its centre is a mean and needn't be a level. Weight in a distant band can pull a mark far out, and the centre too.", "Densities of states are of both spins, and are converged to about 5%, except beside narrow peaks and in dips. Those at the Fermi level are averaged over about 0.1 eV, so beside a steep edge they take in its tail.", "The rest of the states lies in shells that aren't named, such as most elements' outer s, or in no orbital, as between the atoms. Most metals' empty p shells aren't projected on, so their neighbours' counts and shares take in part of that weight.", "These states are calculated without spin–orbit coupling, which would split In 5p.", "The remaining notes are on the crystal's structure and ground state.", "r²SCAN can give a metal moments that are too large, or that the real one lacks, and can choose the wrong order."], "values": {"filled_shells": {"Fe 3d": {"electrons_per_atom": 6.7, "centre_eV": -2.74, "lower_mark_eV": -5.6, "upper_mark_eV": -0.8}, "Co 3d": {"electrons_per_atom": 7.8, "centre_eV": -2.39, "lower_mark_eV": -5.0, "upper_mark_eV": -0.9}, "In 5s": {"electrons_per_atom": 1.2, "centre_eV": -7.45, "lower_mark_eV": -9.3, "upper_mark_eV": -4.0}, "In 5p": {"electrons_per_atom": 2.5, "centre_eV": -4.03, "lower_mark_eV": -7.6, "upper_mark_eV": -1.7}, "N 2p": {"electrons_per_atom": 4.3, "centre_eV": -6.75, "lower_mark_eV": -8.6, "upper_mark_eV": -3.4}}, "states_at_the_fermi_level_per_eV_per_atom": 0.44, "mean_states_per_eV_per_atom_in_ranges_from_the_fermi_level": {"−1.5 to 0 eV": 0.81, "−0.3 to 0 eV": 0.34, "0 to 0.3 eV": 0.76, "0 to 1.5 eV": 0.7}, "shares_at_the_fermi_level_percent": {"Fe 3d": 54, "Co 3d": 32, "N 2p": 4, "In 5p": 3, "In 5s": 3, "the rest": 4}, "states_at_the_fermi_level_per_eV_per_atom_of_its_element": {"Fe 3d": 0.6, "Co 3d": 0.71, "In 5s": 0.068, "In 5p": 0.074, "N 2p": 0.081}}, "structure": {"cell": {"a": 3.852, "c": 3.922}, "sites": [["Fe", "2e", 0, 0.5, 0.5], ["Co", "1a", 0, 0, 0], ["In", "1c", 0.5, 0.5, 0], ["N", "1b", 0, 0, 0.5]], "relaxed_in": "r²SCAN", "starting_structure": "a calculated one from the Alexandria database"}, "ground_state": {"method": "r²SCAN", "program": "our DFT code", "energy_above_hull_meV_per_atom": 161, "magnetic_order": "ferromagnetic"}, "notes_on_the_results": {"notes": ["Within 1.5 eV of the Fermi level the density of states, per eV and atom and averaged over about 0.1 eV, is highest (1.45) at −1.40 eV. Within 1.5 eV of the Fermi level it is lowest (0.32) at −0.15 eV."]}, "run_times": {"this_property": ["Our DFT code, r²SCAN single point with density of states (5 atoms, 9×9×9 k-mesh, 17×17×17 k-mesh for the density of states, spin-polarised): 19 s on 16 vCPUs (AMD EPYC)."]}}